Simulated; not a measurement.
{"formula": "ScMg2Zn6", "space_group": "P6/mmm", "property": "electric field gradients and quadrupole couplings", "method": {"name": "r²SCAN", "program": "dft", "known_error": "In our tests on 74 crystals, 83 quadrupole couplings of various elements lay typically 10% from the measured ones, and within 25% four times in five, though small ones can be far off."}, "notes": ["The gradients are for atoms at rest. Vzz is the tensor's principal value of largest size. A coupling is the size of eQVzz/h, for the isotope's tabulated quadrupole moment Q (Stone, IAEA, INDC(NDS)-0833, 2021)."], "caution": "Some of these results are doubtful; see the notes after them.", "values": {"sites": {"Sc": {"Vzz_1e21_V_per_m2": -0.3, "asymmetry": 0.0, "Vzz_axis": "along c (towards a neighbouring Sc)", "isotope": "45Sc", "quadrupole_coupling_size_MHz": 1.57, "highest_NQR_line_MHz": 0.337}, "Mg": {"Vzz_1e21_V_per_m2": -0.29, "asymmetry": 0.0, "isotope": "25Mg", "quadrupole_coupling_size_MHz": 1.41, "highest_NQR_line_MHz": 0.424}, "Zn": {"Vzz_1e21_V_per_m2": 6.04, "asymmetry": 0.91, "isotope": "67Zn", "quadrupole_coupling_size_MHz": 17.8, "highest_NQR_line_MHz": 4.78}}}, "structure": {"cell": {"a": 7.532, "c": 3.061}, "sites": [["Sc", "1a", 0, 0, 0], ["Mg", "2c", "1/3", "2/3", 0], ["Zn", "6k", 0.3336, 0, 0.5]], "relaxed_in": "r²SCAN", "starting_structure": "a calculated one from the Alexandria database"}, "ground_state": {"method": "r²SCAN", "program": "dft", "energy_above_hull_meV_per_atom": 60, "magnetic_order": "none"}, "notes_on_the_results": {"notes": ["At Sc, a coarser mesh of k-points changes the gradient by 15%.", "At Mg and Zn, a coarser mesh of k-points may change the gradient by up to a quarter, or by 0.04 × 10²¹ V/m² where it is small.", "Where the asymmetry is near 1, Vzz's sign and axis say little."]}, "run_times": {"this_property": ["r²SCAN single point with electric field gradients (9 atoms, 3,267 k-points): 32 s on 16 vCPUs (Intel Xeon).", "r²SCAN single point with electric field gradients (9 atoms, 1,701 k-points): 32 s on 4 vCPUs (Intel Xeon).", "Together these used 11 vCPU-minutes."]}}